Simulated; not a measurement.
{"formula": "Zr2TiIr2In3", "space_group": "Amm2", "property": "plasma frequency and Fermi velocity", "method": {"name": "r²SCAN", "program": "The DFT code and BoltzTraP2 26.3.1", "known_error": "In our tests on 28 metals, its plasma frequencies missed the measured ones by 13% in the median and were mostly too high, most of all in the magnets Fe and FeSn, at 1.7 and 2.6 times the measured."}, "notes": ["BoltzTraP2 interpolated the bands from 4056 irreducible k-points. The sums over the Fermi surface are at 300 K, without spin–orbit coupling. The plasma frequency is Drude's, unscreened. All electrons are taken to have one mean free path λ, which isn't calculated. Correlations that make electrons heavier are left out."], "values": {"plasma_frequency_eV": 2.65, "rms_fermi_velocity_1e5_m_per_s": 4.3, "resistivity_times_mean_free_path_1e-16_ohm_m2": 32.2, "lowest_plasma_frequency_eV": 1.69, "highest_plasma_frequency_eV": 3.84, "resistivity_times_mean_free_path_along_best_axis_1e-16_ohm_m2": 16.3, "resistivity_times_mean_free_path_along_worst_axis_1e-16_ohm_m2": 71.2}, "structure": {"cell": {"a": 3.2, "b": 12.978, "c": 7.454}, "sites": [["Zr", "4d", 0, 0.2107, 0], ["Ti", "2a", 0, 0, 0.3672], ["Ir", "4e", 0.5, 0.1608, 0.2937], ["In", "2b", 0.5, 0, 0.0264], ["In", "4e", 0.5, 0.1139, 0.6719]], "relaxed_in": "r²SCAN", "starting_structure": "a calculated one from the Open Quantum Materials Database"}, "ground_state": {"method": "r²SCAN", "program": "dft", "energy_above_hull_meV_per_atom": 22, "magnetic_order": "none"}, "notes_on_the_results": {"notes": ["The plasma frequency is 3.84 eV along a, 1.86 along b and 1.69 along c, with a root mean square of 2.65. On their own k-mesh, these sums have 0.28 states per eV and atom at the Fermi level.", "The resistivity times λ is 16.3 × 10⁻¹⁶ Ω m² along a, 55.9 along b and 71.2 along c, with a harmonic mean of 32.2."]}, "run_times": {"this_property": ["r²SCAN single point with band energies (8 atoms, 288 k-points, bands at 92 k-points): 28 s on 4 vCPUs (AMD EPYC).", "r²SCAN single point with band energies, 10 runs (8 atoms, 288 k-points): from 18 s (bands at 234 k-points) to 63 s (bands at 1,550 k-points) on 16 vCPUs, summing to 5.2 min.", "BoltzTraP2, band interpolation and Boltzmann transport, 4 runs (8 atoms, 5 bands): from 4 s (92 irreducible k-points) to 11 s (1,550 irreducible k-points) on 4 vCPUs (AMD EPYC), summing to 24 s.", "BoltzTraP2, band interpolation and Boltzmann transport (8 atoms, 5 bands, 4,056 irreducible k-points): 64 s on 32 vCPUs (AMD EPYC).", "Together these used 2.0 vCPU-hours."]}}